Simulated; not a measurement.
{"formula": "Y3Pd4Ge4", "space_group": "Immm", "property": "electric field gradients and quadrupole couplings", "method": {"name": "r²SCAN", "program": "our DFT code", "known_error": "In our tests on 74 crystals, 83 quadrupole couplings of various elements lay typically 10% from the measured ones, and within 25% four times in five, though small ones can be far off."}, "notes": ["The gradients are for atoms at rest. Vzz is the tensor's principal value of largest size. A coupling is the size of eQVzz/h, for the isotope's tabulated quadrupole moment Q (Stone, IAEA, INDC(NDS)-0833, 2021). A site's number counts its element's sites in the structure's order.", "The gradient at Pd is what is left of large parts that cancel. In our repeats of gradients over 0.3 × 10²¹ V/m² that passed our other checks, our DFT code's and VASP's sizes differed by over a quarter at 3 of 36 sites of Pd and 12 of 55 of Pt."], "caution": "Some of these results are doubtful; see the notes after them.", "structure": {"cell": {"a": 4.169, "b": 7.064, "c": 13.935}, "sites": [["Y", "2a", 0, 0, 0], ["Y", "4j", 0.5, 0, 0.3738], ["Pd", "8l", 0, 0.2992, 0.3238], ["Ge", "4h", 0, 0.1878, 0.5], ["Ge", "4i", 0, 0, 0.218]], "relaxed_in": "r²SCAN", "starting_structure": "a calculated one from the Alexandria database"}, "values": {"sites": {"Y1": {"Vzz_1e21_V_per_m2": 1.6, "asymmetry": 0.63}, "Y2": {"Vzz_1e21_V_per_m2": 1.96, "asymmetry": 0.21}, "Pd": {"Vzz_1e21_V_per_m2": -4.19, "asymmetry": 0.23, "isotope": "105Pd", "quadrupole_coupling_size_MHz": 66.8, "highest_NQR_line_MHz": 19.8}, "Ge1": {"Vzz_1e21_V_per_m2": 10.6, "asymmetry": 0.47, "Vzz_axis": "along b (towards a neighbouring Ge)", "isotope": "73Ge", "quadrupole_coupling_size_MHz": 50.3, "highest_NQR_line_MHz": 8.22}, "Ge2": {"Vzz_1e21_V_per_m2": -3.79, "asymmetry": 0.91, "Vzz_axis": "along a", "isotope": "73Ge", "quadrupole_coupling_size_MHz": 18.0, "highest_NQR_line_MHz": 2.78}}}, "ground_state": {"method": "r²SCAN", "program": "our DFT code", "energy_above_hull_meV_per_atom": 0, "magnetic_order": "none"}, "notes_on_the_results": {"notes": ["By Löwdin's projections, Ge1's p orbital along the axis of Vzz holds 0.89 electrons, and the two across it 1.14 each on average; Ge2's p orbital along the axis of Vzz holds 1.07 electrons, and the two across it 1.01 each on average. These counts move charge from anions to cations, so they compare only between sites with like neighbours, and to about 0.03 electron. In our tests such counts followed large changes of a gradient, but not always those of about 10%.", "At Y1, Y2 and Pd, a coarser mesh of k-points may change the gradient by up to a quarter, or by 0.04 × 10²¹ V/m² where it is small.", "Where the asymmetry is near 1, Vzz's sign and axis say little."]}, "run_times": {"this_property": ["Our DFT code, r²SCAN single point with electric field gradients (11 atoms, 1,024 k-points): 16 s on 16 vCPUs (AMD EPYC).", "Our DFT code, r²SCAN single point with electric field gradients (11 atoms, 432 k-points): 20 s on 4 vCPUs (AMD EPYC).", "Our DFT code, r²SCAN single point (11 atoms, 432 k-points): 42 s on 4 vCPUs (AMD EPYC).", "Together these used 8.4 vCPU-minutes."]}}